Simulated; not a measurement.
{"material": "amorphous SiO₂/largely crystalline HfO₂ with an oxide layer of 50% Ca and 50% Sr", "family": "dipole layers between amorphous silica and largely crystalline hafnia", "design": {"dopant": "Sr", "codopant": "Ca", "share": 50}, "added_cations_1e14_per_cm2": {"Ca": 3.63, "Sr": 3.63}, "method": "Learned potentials made this structure. NEP89 quenched the two films, and PET-MAD relaxed them, and then, with every mass set to 25 u, melted the middle of the stack at 5000 K, held it at 3200 K for 4.5 ps, cooled it to 1400 K in 9 ps and then to 100 K, and relaxed it. r²SCAN at 500 eV (PAW, Γ point, dipole correction) then relaxed it for up to 12 steps, towards 0.12 eV/Å. Atoms tagged 0 stayed where the potentials put them, and those tagged 2 moved as one body. The undoped stacks' and crystalline oxides' values were calculated beforehand in the DFT code, with the same PAW files. A threshold shift is the vacuum step of a blank, which is the same stack with a layer of HfO₂, less this stack's.", "check_against_measurements": "This method missed its check: for six elements, differences between mean shifts were 0.32 V off, where 0.25 was allowed and predicting no change gives 0.44. That supports a large change's direction, and not its size. The other quantities are unchecked. No measured shift was compared for Ca. Measured with Sr alone, in other stacks: the most negative of five caps of unknown dose (Kirsch et al., Applied Physics Letters, 2008), whose shifts were 0.25 to 0.6 V in size (Sivasubramani et al., VLSI Symposium 2007).", "limits": "There is no silicon channel, gate metal or fixed charge, and the layer was put at the interface by hand. The potentials have no explicit long-range electrostatics. PET-MAD's energies favour large dipoles more than r²SCAN's do, so it probably exaggerates differences between layers. The slab's free faces can set its gap. The melt's height is fixed by an assumed volume for each oxide, which the added thickness mostly repeats.", "note": "This is one small glass. Its step scatters from glass to glass by 0.6 to 1.2 V, depending on the layer, so only the mean of many is a prediction. A state's shares are as the DFT code divides it among the atoms, and another division would give other shares.", "zero_of_the_shifts": "The blank only adds HfO₂ to HfO₂, which should shift nothing, yet its vacuum step lies 0.26 ± 0.05 V from that of the stack with no layer, for an unknown cause. So the zero of these shifts is unsure by about that much, and those from the blank were mostly more negative than the measured ones.", "threshold_shift_of_all_cells_V": {"mean": -1.178, "standard_error": 0.075, "cells": 127, "mean_from_the_stack_with_no_layer": -0.917}, "r2SCAN": {"vacuum_step_hafnia_less_silica_eV": -0.551, "slab_gap_eV": 3.299, "highest_filled_state_shares": {"O": 0.95, "Si": 0.0, "Hf": 0.04, "Sr": 0.0, "Ca": 0.0}, "lowest_empty_state_shares": {"O": 0.54, "Si": 0.17, "Hf": 0.01, "Sr": 0.16, "Ca": 0.12}, "threshold_shift_V": -0.197, "largest_force_left_eV_per_angstrom": 0.269, "dopants": {"Ca": {"effective_coordination_number": 5.62, "oxygen_bond_angstrom": 2.384, "share_of_its_oxygens_on_Si": 0.43, "share_of_its_oxygens_on_Hf": 0.67}, "Sr": {"effective_coordination_number": 4.14, "oxygen_bond_angstrom": 2.463, "share_of_its_oxygens_on_Si": 0.67, "share_of_its_oxygens_on_Hf": 0.44}}, "Si_O_Si_bridges": 42, "oxygens_on_one_Si": 12, "O_O_bonds": 0}, "structure_from_the_learned_potentials": {"cell_angstrom": [10.5, 10.5, 29.0], "elements": "O Si Si O Si Si O O O O O O O O Si Si O Si O O Si O Si O O O O O O O O O Si Si Si Si O Si O O O O O O O O O Si Si Si O O Si O Si Si Si O O Si O Si O O O O O O O O Si O O O O Hf O Hf Hf O O Hf O O Hf O O O O O O O O O Hf O O O O Hf Hf O Hf Hf Hf O O Hf O Hf O O Hf Hf Hf O Hf O Hf Hf O Hf O O O O O O O O O O O O Hf O O Hf O O Hf Hf O O O O O O Sr Sr Ca Sr Ca Sr O Ca O Ca O O", "tags": "0011110101001001111010101000011110000011100111111000010001011110000010012121122121112112222211121212122112222122222112121111111221211112222112121111111111111111", "positions_angstrom": [[3.792, 8.636, 7.715], [7.759, 6.128, 5.982], [8.637, 0.964, 8.654], [3.948, 2.848, 16.007], [10.267, 8.888, 8.864], [3.993, 8.784, 11.042], [2.529, 9.743, 5.786], [3.836, 4.971, 9.777], [0.84, 8.974, 7.589], [9.696, 7.363, 8.998], [9.82, 1.981, 8.118], [0.315, 0.647, 6.098], [9.0, 9.921, 8.386], [5.934, 2.507, 5.692], [5.158, 8.145, 8.456], [3.876, 1.231, 15.734], [4.827, 2.383, 10.907], [3.173, 0.94, 9.149], [9.089, 3.053, 13.988], [5.305, 6.587, 8.074], [9.458, 2.284, 15.418], [7.894, 6.068, 7.593], [4.316, 5.584, 11.183], [7.062, 10.428, 5.646], [6.727, 3.207, 9.615], [6.581, 5.103, 5.534], [7.075, 1.338, 7.844], [5.059, 8.904, 5.409], [7.426, 7.683, 5.573], [5.22, 8.483, 10.02], [0.422, 9.456, 10.19], [4.252, 0.669, 17.218], [7.226, 4.445, 10.576], [0.003, 4.905, 6.121], [1.467, 10.311, 6.871], [2.9, 5.617, 5.915], [6.392, 8.9, 7.714], [5.436, 4.038, 5.999], [3.509, 4.414, 12.046], [8.424, 9.726, 12.005], [8.794, 1.261, 10.271], [0.161, 3.307, 5.968], [8.515, 2.015, 5.795], [5.958, 5.413, 11.085], [0.368, 2.899, 16.126], [9.798, 0.741, 15.069], [2.514, 2.217, 10.055], [7.666, 3.021, 13.159], [5.76, 1.871, 9.581], [7.073, 1.446, 6.226], [10.377, 5.223, 7.72], [4.625, 1.343, 8.423], [3.629, 8.592, 6.079], [8.476, 5.165, 9.841], [6.535, 8.962, 6.075], [9.963, 1.967, 6.498], [4.356, 5.309, 8.339], [2.819, 1.947, 12.59], [9.2, 5.596, 5.4], [3.334, 2.856, 11.401], [3.263, 10.118, 10.177], [7.785, 0.492, 11.345], [6.417, 0.553, 10.383], [1.372, 5.433, 5.447], [4.016, 4.548, 5.328], [2.956, 5.472, 7.541], [5.168, 4.098, 7.615], [2.117, 0.875, 7.945], [7.387, 1.491, 12.583], [3.246, 7.139, 5.508], [9.157, 5.873, 8.573], [6.319, 3.45, 13.848], [4.296, 7.448, 23.672], [2.452, 3.861, 17.983], [0.798, 10.262, 23.627], [6.146, 10.326, 19.558], [4.317, 9.048, 19.995], [0.798, 3.642, 22.137], [4.298, 8.894, 22.15], [6.827, 0.659, 17.738], [6.05, 5.057, 21.655], [2.508, 5.313, 19.507], [9.832, 1.294, 18.331], [4.519, 8.405, 16.05], [4.297, 3.641, 22.139], [8.153, 2.591, 16.33], [2.048, 1.361, 18.49], [6.049, 10.307, 21.665], [0.797, 5.007, 23.612], [7.795, 10.261, 23.626], [7.8, 5.008, 23.612], [2.548, 5.056, 21.656], [7.674, 3.823, 20.019], [7.832, 9.047, 19.977], [2.71, 10.244, 19.569], [7.795, 2.204, 23.668], [9.905, 9.076, 17.924], [7.795, 7.448, 23.67], [4.072, 9.371, 12.512], [6.046, 6.304, 23.242], [5.989, 9.851, 16.337], [4.295, 2.202, 23.67], [0.798, 8.895, 22.152], [0.634, 2.845, 18.265], [7.863, 2.395, 18.447], [2.548, 2.527, 21.855], [9.548, 7.781, 21.86], [7.797, 8.895, 22.151], [9.546, 10.307, 21.67], [6.011, 5.146, 19.447], [6.046, 7.78, 21.859], [2.546, 10.308, 21.668], [9.546, 6.302, 23.242], [9.546, 1.06, 23.251], [2.547, 6.303, 23.242], [0.838, 6.477, 19.516], [9.483, 5.406, 19.477], [0.797, 2.204, 23.667], [9.451, 10.209, 19.572], [6.046, 1.056, 23.249], [2.576, 6.373, 17.43], [0.796, 7.578, 17.553], [2.534, 0.552, 15.184], [4.455, 1.097, 19.719], [0.816, 3.879, 20.001], [5.737, 6.117, 17.606], [5.968, 3.367, 18.135], [9.546, 2.528, 21.856], [4.301, 10.26, 23.624], [7.713, 6.293, 19.507], [4.298, 5.007, 23.612], [9.384, 3.854, 18.23], [4.22, 6.37, 19.641], [0.826, 9.568, 20.101], [4.251, 7.639, 17.982], [9.548, 5.056, 21.654], [6.045, 2.528, 21.856], [7.796, 3.643, 22.138], [2.548, 7.782, 21.86], [4.188, 3.847, 19.957], [4.063, 2.493, 18.351], [2.547, 1.058, 23.25], [5.924, 8.847, 18.13], [0.797, 7.448, 23.671], [0.928, 8.305, 15.625], [9.716, 6.357, 17.542], [5.156, 0.617, 14.891], [7.486, 8.816, 15.718], [9.211, 9.093, 14.259], [0.7, 0.842, 11.392], [7.905, 7.732, 17.787], [6.347, 4.323, 15.97], [2.985, 8.913, 14.607], [2.214, 4.467, 15.69], [3.688, 7.095, 11.38], [0.834, 0.068, 16.624], [7.813, 1.082, 19.963], [5.004, 0.965, 12.754], [8.006, 3.92, 11.867], [2.455, 8.925, 18.055]]}, "structure_after_r2SCAN": {"cell_angstrom": [10.5, 10.5, 29.0], "elements": "O Si Si O Si Si O O O O O O O O Si Si O Si O O Si O Si O O O O O O O O O Si Si Si Si O Si O O O O O O O O O Si Si Si O O Si O Si Si Si O O Si O Si O O O O O O O O Si O O O O Hf O Hf Hf O O Hf O O Hf O O O O O O O O O Hf O O O O Hf Hf O Hf Hf Hf O O Hf O Hf O O Hf Hf Hf O Hf O Hf Hf O Hf O O O O O O O O O O O O Hf O O Hf O O Hf Hf O O O O O O Sr Sr Ca Sr Ca Sr O Ca O Ca O O", "tags": "0011110101001001111010101000011110000011100111111000010001011110000010012121122121112112222211121212122112222122222112121111111221211112222112121111111111111111", "positions_angstrom": [[3.792, 8.636, 7.715], [7.759, 6.128, 5.982], [8.669, 0.93, 8.665], [3.104, 2.358, 15.774], [10.276, 8.878, 8.874], [3.87, 8.711, 11.0], [2.529, 9.743, 5.786], [3.854, 4.921, 9.763], [0.84, 8.974, 7.589], [9.695, 7.352, 8.99], [9.82, 1.981, 8.118], [0.315, 0.647, 6.098], [9.032, 9.896, 8.333], [5.934, 2.507, 5.692], [5.158, 8.145, 8.456], [3.035, 0.751, 15.463], [4.896, 2.305, 10.927], [3.17, 0.935, 9.148], [8.676, 2.776, 14.192], [5.305, 6.587, 8.074], [8.727, 1.738, 15.5], [7.894, 6.068, 7.593], [4.326, 5.517, 11.173], [7.062, 10.428, 5.646], [6.756, 3.163, 9.612], [6.581, 5.103, 5.534], [7.075, 1.338, 7.844], [5.059, 8.904, 5.409], [7.426, 7.683, 5.573], [5.152, 8.452, 10.029], [0.403, 9.378, 10.237], [3.156, 0.124, 16.968], [7.235, 4.385, 10.598], [0.003, 4.905, 6.121], [1.467, 10.311, 6.871], [2.9, 5.617, 5.915], [6.392, 8.9, 7.714], [5.436, 4.038, 5.999], [3.545, 4.351, 12.039], [8.014, 9.36, 11.872], [8.769, 1.09, 10.28], [0.161, 3.307, 5.968], [8.515, 2.015, 5.795], [5.97, 5.375, 11.087], [-0.364, 2.192, 16.278], [9.014, 0.21, 15.084], [2.558, 2.15, 10.142], [7.45, 2.781, 13.112], [5.783, 1.822, 9.562], [7.073, 1.446, 6.226], [10.377, 5.223, 7.72], [4.625, 1.343, 8.423], [3.629, 8.592, 6.079], [8.478, 5.142, 9.862], [6.535, 8.962, 6.075], [9.963, 1.967, 6.498], [4.356, 5.309, 8.339], [2.966, 1.896, 12.676], [9.2, 5.596, 5.4], [3.426, 2.785, 11.445], [3.209, 10.065, 10.106], [7.709, 0.264, 11.244], [6.372, 0.448, 10.271], [1.372, 5.433, 5.447], [4.016, 4.548, 5.328], [2.956, 5.472, 7.541], [5.168, 4.098, 7.615], [2.117, 0.875, 7.945], [7.381, 1.263, 12.501], [3.246, 7.139, 5.508], [9.157, 5.873, 8.573], [5.982, 3.004, 13.655], [3.438, 6.778, 23.659], [1.616, 3.184, 17.988], [-0.06, 9.593, 23.614], [5.29, 9.64, 19.544], [3.482, 8.374, 19.997], [-0.06, 2.973, 22.124], [3.44, 8.224, 22.137], [5.802, 0.108, 17.721], [5.192, 4.388, 21.643], [1.684, 4.644, 19.513], [8.952, 0.644, 18.353], [3.661, 7.812, 15.963], [3.439, 2.972, 22.127], [7.351, 1.998, 16.312], [1.164, 0.669, 18.576], [5.192, 9.638, 21.653], [-0.061, 4.338, 23.6], [6.937, 9.592, 23.614], [6.942, 4.339, 23.6], [1.69, 4.386, 21.644], [6.75, 3.124, 19.999], [6.986, 8.358, 19.926], [1.851, 9.536, 19.578], [6.937, 1.534, 23.655], [9.083, 8.454, 17.852], [6.937, 6.779, 23.658], [3.669, 9.314, 12.453], [5.188, 5.634, 23.23], [5.098, 9.289, 16.295], [3.437, 1.532, 23.658], [-0.06, 8.226, 22.14], [-0.203, 2.155, 18.358], [7.001, 1.741, 18.442], [1.69, 1.858, 21.842], [8.69, 7.112, 21.848], [6.939, 8.225, 22.138], [8.688, 9.638, 21.658], [5.171, 4.47, 19.408], [5.188, 7.111, 21.847], [1.689, 9.639, 21.655], [8.689, 5.633, 23.23], [8.688, 0.391, 23.239], [1.689, 5.634, 23.23], [0.032, 5.847, 19.462], [8.687, 4.788, 19.451], [-0.061, 1.534, 23.654], [8.604, 9.52, 19.542], [5.189, 0.387, 23.236], [1.746, 5.732, 17.352], [-0.024, 6.977, 17.504], [1.752, 0.056, 14.727], [3.594, 0.384, 19.598], [-0.012, 3.269, 20.022], [4.901, 5.469, 17.526], [5.084, 2.736, 18.073], [8.688, 1.859, 21.844], [3.443, 9.59, 23.611], [6.88, 5.603, 19.424], [3.44, 4.338, 23.6], [8.559, 3.202, 18.282], [3.39, 5.705, 19.578], [-0.036, 8.839, 20.08], [3.423, 6.952, 17.903], [8.69, 4.386, 21.642], [5.187, 1.859, 21.843], [6.938, 2.974, 22.125], [1.69, 7.112, 21.847], [3.337, 3.164, 19.941], [3.217, 1.817, 18.301], [1.689, 0.389, 23.237], [5.056, 8.222, 18.055], [-0.061, 6.779, 23.658], [0.195, 7.77, 15.565], [8.919, 5.725, 17.489], [4.444, 0.166, 14.84], [6.636, 8.349, 15.642], [8.447, 8.61, 14.188], [1.272, 0.334, 11.843], [7.037, 7.061, 17.693], [5.379, 3.59, 15.852], [2.224, 8.321, 14.485], [1.273, 3.923, 15.74], [3.666, 7.012, 11.356], [0.144, -0.502, 16.551], [6.947, 0.388, 19.918], [5.038, 0.834, 12.852], [7.9, 3.821, 11.954], [1.64, 8.268, 18.028]]}, "run_times": ["melt and quench of 2 cells with the learned potential PET-MAD, 64 runs (160 atoms): 1,929 to 5,325 s each on 4 vCPUs (AMD EPYC, Intel Xeon).", "r²SCAN relaxation, 127 runs (160 atoms): 106 to 887 s each on 16 vCPUs (AMD EPYC, Intel Xeon).", "HSE06 single point, 4 runs (160 atoms): 398 to 723 s each on 16 vCPUs (AMD EPYC, Intel Xeon)."]}